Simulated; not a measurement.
{"formula": "Cu", "space_group": "Fm-3m", "property": "relaxed structure and ground state", "method": {"name": "B3LYP", "program": "dft", "in_general": "The crystal is relaxed with density functional theory in a plane-wave PAW code, using B3LYP, a hybrid functional that was fitted to molecules, with a fifth of exact exchange, with spin. DFT starts from a learned potential's guess (PET-MAD or PET-OMat) where that lies near the starting structure, and from the starting structure too where the guess goes far. A few collinear magnetic orders are tried wherever a moment survives, and the relaxation keeps the starting symmetry unless such an order lowers it. All this is at 0 K, for perfectly ordered crystals, without zero-point energy, spin–orbit coupling, a Hubbard U or long-range dispersion forces. Here r²SCAN relaxes each crystal first and searches its magnetic orders. B3LYP then relaxes it again on a coarser k-mesh, and its energy is corrected to the usual mesh by the change that r²SCAN shows between the two. In HSE06, where we tested it, that leaves an error of about 2 meV per atom in an insulator, and up to 20 in a metal. Where both functionals give a crystal no moments and a gap of over 0.15 eV, and r²SCAN shows that the coarser mesh displaces its structure, that is corrected in the same way."}, "notes": ["B3LYP began from r²SCAN's result, and ran on a coarser k-mesh. Its energy is corrected to the usual mesh by the change that r²SCAN shows between the two, which in a metal leaves it uncertain by 5 to 20 meV per atom."], "values": {"volume_Å3_per_atom": 12.55, "density_g_per_cm3": 8.41, "formation_energy_eV_per_atom": 0.0, "band_gap_eV": 0.0, "magnetic_order": "none"}, "structure": {"cell": {"a": 3.689}, "sites": [["Cu", "4a", 0, 0, 0]], "relaxed_in": "B3LYP", "starting_structure": "a measured one from the Crystallography Open Database", "before_relaxation": {"space_group": "Fm-3m", "cell": {"a": 3.613}, "sites": [["Cu", "4a", 0, 0, 0]]}}, "measured": ["Measured at 293 K: a = 3.613 Å (Suh et al., Journal of Materials Science, 1988; COD 9013014). The relaxed volume is 6.4% larger."], "notes_on_the_results": {"notes": ["Relaxed Cu: space group Fm-3m, 1 atom in the primitive cell, 12.55 Å³ per atom, 8.41 g/cm³", "Neighbours: Cu has 12 Cu at 2.61 Å [cuboctahedron].", "Formation energy: 0.000 eV per atom, from fcc Cu (space group Fm-3m).", "Magnetism: no moments. No lower state with moments came from a search in r²SCAN.", "r²SCAN had relaxed the crystal to 11.44 Å³ per atom.", "Band gap (B3LYP): none, so it is a metal."]}, "run_times": {"this_calculation": ["r²SCAN single point, 5 runs (1 atom): from 1 s (9×9×9 k-mesh, spin-polarised) to 3 s (17×17×17 k-mesh, spin-polarised, light settings) on 4 vCPUs, summing to 8 s.", "r²SCAN relaxation, 2 runs (1 atom): 4 s (20×20×20 k-mesh, 4 steps) and 4 s (26×26×26 k-mesh, 2 steps) on 4 vCPUs (Intel Xeon).", "B3LYP relaxation (1 atom, 16×16×16 k-mesh, 5 steps): 1.8 min on 16 vCPUs (AMD EPYC).", "Together these used 30 vCPU-minutes."]}}